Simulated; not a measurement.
{"formula": "Sb4Te3", "space_group": "R-3m", "property": "surface energy and work function", "of": {"face": "(0 0 0 1)", "termination": "Te, with Sb at 1.68 Å, Te at 3.66 Å, Sb at 5.62 Å, Te at 7.31 Å and Sb at 9.89 Å beneath it as cut"}, "method": {"name": "r²SCAN+rVV10 on a slab", "program": "dft", "known_error": "In our r²SCAN tests, work functions were 0.2 eV too low on average and up to 0.7 (37 faces of 16 crystals), and five elements' mean surface energies within 21% of measurement; compounds' are untested."}, "notes": ["The surface stress is rough: in our test on one face of a metal, it went from 0.8 to 1.9 N/m with the mesh and the thickness.", "Layers, chains or molecules can stay where the learned potential left them, with forces under the limit, so the outer atoms' moves are unsure.", "The cut breaks no bond between nearest neighbours.", "The slab is bare and stoichiometric. A learned potential (PET-OMat) chose its cut and starting positions, from which r²SCAN+rVV10 relaxed it. A reconstruction may have been missed, and no other thickness was tried.", "The values leave out spin–orbit coupling."], "caution": "The crystal's structure or ground state is in some doubt; see the notes after the results.", "structure": {"cell": {"a": 4.302, "c": 84.317}, "sites": [["Sb", "6c", 0, 0, 0.0319], ["Sb", "6c", 0, 0, 0.2507], ["Sb", "6c", 0, 0, 0.3195], ["Sb", "6c", 0, 0, 0.4626], ["Te", "6c", 0, 0, 0.1058], ["Te", "6c", 0, 0, 0.1841], ["Te", "6c", 0, 0, 0.3958]], "relaxed_in": "r²SCAN+rVV10", "starting_structure": "a measured one from the Crystallography Open Database", "slab": {"atoms": 14, "thickness_A": 28.1, "surface_cell": {"a": 4.3, "b": 4.3, "gamma": 120.0}}}, "values": {"surface_energy_J_per_m2": 0.16, "cleavage_energy_meV_per_A2": 20.5, "work_function_eV": 4.45, "tensile_surface_stress_averaged_over_directions_N_per_m": 0.2, "outer_atoms_move_out_from_slab_middle_A": {"Te": 0.0}}, "ground_state": {"method": "r²SCAN+rVV10", "program": "dft", "energy_above_hull_meV_per_atom": 1, "magnetic_order": "none"}, "notes_on_the_results": {"notes": ["The remaining notes are on the crystal's structure and ground state.", "The ground state's bands, in r²SCAN+rVV10, touch or overlap only slightly, and that functional can close a real gap."]}, "run_times": {"this_property": ["The learned potential PET-OMat, first guess at the structure, which DFT may not use (14 atoms): 8 s on 4 vCPUs (Intel Xeon).", "The learned potential PET-OMat, screening and relaxations of candidate slabs (at most 128 atoms, 15 faces): 5.5 min on 16 vCPUs (Intel Xeon).", "r²SCAN+rVV10 relaxation in a fixed cell (14 atoms, 81 k-points, cell with vacuum, 4 steps): 72 s on 16 vCPUs (AMD EPYC).", "r²SCAN+rVV10 single point, 2 runs (14 atoms): 22 s (169 k-points, cell with vacuum) and 70 s (507 k-points) on 16 vCPUs.", "Together these used 2.2 vCPU-hours."]}}